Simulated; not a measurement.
{"material": "amorphous SiO₂/largely crystalline HfO₂ with an oxide layer of 75% Cs and 25% Ga", "family": "dipole layers between amorphous silica and largely crystalline hafnia", "design": {"dopant": "Ga", "codopant": "Cs", "share": 75}, "added_cations_1e14_per_cm2": {"Cs": 5.44, "Ga": 1.81}, "method": "Learned potentials made this structure. NEP89 quenched the two films, and PET-MAD relaxed them, and then, with every mass set to 25 u, melted the middle of the stack at 5000 K, held it at 3200 K for 4.5 ps, cooled it to 1400 K in 9 ps and then to 100 K, and relaxed it. r²SCAN at 500 eV (PAW, Γ point, dipole correction) then relaxed it for up to 12 steps, towards 0.12 eV/Å. Atoms tagged 0 stayed where the potentials put them, and those tagged 2 moved as one body. The undoped stacks' and crystalline oxides' values were calculated beforehand in the DFT code, with the same PAW files. A threshold shift is the vacuum step of a blank, which is the same stack with a layer of HfO₂, less this stack's.", "check_against_measurements": "This method missed its check: for six elements, differences between mean shifts were 0.32 V off, where 0.25 was allowed and predicting no change gives 0.44. That supports a large change's direction, and not its size. The other quantities are unchecked. No measured shift was compared for Cs. No measured shift was compared for Ga.", "limits": "There is no silicon channel, gate metal or fixed charge, and the layer was put at the interface by hand. The potentials have no explicit long-range electrostatics. PET-MAD's energies favour large dipoles more than r²SCAN's do, so it probably exaggerates differences between layers. The slab's free faces can set its gap. The melt's height is fixed by an assumed volume for each oxide, which the added thickness mostly repeats.", "note": "This is one small glass. Its step scatters from glass to glass by 0.6 to 1.2 V, depending on the layer, so only the mean of many is a prediction. A state's shares are as the DFT code divides it among the atoms, and another division would give other shares.", "zero_of_the_shifts": "The blank only adds HfO₂ to HfO₂, which should shift nothing, yet its vacuum step lies 0.26 ± 0.05 V from that of the stack with no layer, for an unknown cause. So the zero of these shifts is unsure by about that much, and those from the blank were mostly more negative than the measured ones.", "threshold_shift_of_all_cells_V": {"mean": -1.679, "standard_error": 0.126, "cells": 123, "mean_from_the_stack_with_no_layer": -1.419}, "r2SCAN": {"vacuum_step_hafnia_less_silica_eV": 0.225, "slab_gap_eV": 3.414, "highest_filled_state_shares": {"O": 0.94, "Si": 0.0, "Hf": 0.05, "Cs": 0.0, "Ga": 0.0}, "lowest_empty_state_shares": {"O": 0.61, "Si": 0.29, "Hf": 0.02, "Cs": 0.07, "Ga": 0.02}, "threshold_shift_V": -1.844, "largest_force_left_eV_per_angstrom": 0.066, "dopants": {"Cs": {"effective_coordination_number": 5.94, "oxygen_bond_angstrom": 3.13, "share_of_its_oxygens_on_Si": 0.65, "share_of_its_oxygens_on_Hf": 0.38}, "Ga": {"effective_coordination_number": 4.4, "oxygen_bond_angstrom": 1.894, "share_of_its_oxygens_on_Si": 0.14, "share_of_its_oxygens_on_Hf": 0.71}}, "Si_O_Si_bridges": 45, "oxygens_on_one_Si": 6, "O_O_bonds": 0}, "structure_from_the_learned_potentials": {"cell_angstrom": [10.5, 10.5, 30.0], "elements": "O O O O O O Si Si O Si Si O Si Si O O O Si O O O O O Si O Si O O O O O O Si O O Si Si Si O Si O O O O Si O O O Si O O Si Si Si O Si O O O Si O Si O O O Si O O O Si O O O Hf O Hf O O Hf O O O O O Hf Hf O O O O O O Hf O Hf O O O O Hf O O O O O O Hf Hf Hf Hf O O Hf O O O Hf Hf O O O Hf O O O Hf Hf Hf O Hf O O O Hf Hf O O Hf O O O O O Hf Cs Ga Cs Cs O O O O Cs Ga Cs O O Cs", "tags": "01001011010111000000111110000110010111011001010100001110001000111111111121122112221212221211211211112221111212112222212221212222212112111211211111111111111111", "positions_angstrom": [[6.141, 8.973, 7.376], [0.573, 3.916, 9.889], [9.391, 1.949, 9.136], [10.166, 5.298, 6.33], [0.94, 7.69, 9.93], [6.963, 2.756, 8.488], [9.506, 3.532, 9.575], [0.708, 9.466, 13.351], [1.742, 6.793, 5.558], [4.81, 8.875, 10.549], [8.683, 5.002, 6.936], [8.716, 0.049, 11.159], [6.202, 2.724, 9.962], [3.621, 9.996, 13.256], [5.403, 3.307, 6.53], [3.148, 7.397, 7.734], [1.824, 9.548, 8.059], [3.17, 6.574, 6.33], [3.683, 3.306, 8.508], [4.172, 9.455, 9.125], [6.158, 9.689, 11.012], [7.054, 1.877, 11.013], [9.448, 6.501, 11.333], [3.397, 2.633, 9.935], [4.986, 7.182, 10.412], [0.199, 6.823, 6.08], [8.494, 9.266, 6.652], [4.538, 7.1, 5.602], [6.724, 8.22, 5.08], [2.23, 1.563, 10.399], [1.195, 2.959, 12.339], [7.877, 6.436, 6.714], [0.592, 8.653, 8.646], [3.048, 3.94, 10.88], [10.077, 9.801, 9.129], [9.03, 0.402, 9.612], [0.441, 7.022, 11.31], [7.182, 0.365, 11.694], [7.638, 0.006, 8.89], [8.183, 5.463, 11.378], [3.171, 1.06, 12.814], [3.407, 5.007, 6.582], [8.854, 4.558, 8.509], [1.34, 5.689, 11.759], [5.357, 8.448, 6.019], [4.802, 1.881, 10.147], [4.016, 9.436, 6.361], [2.212, 9.426, 13.946], [8.147, 7.855, 5.87], [7.968, 3.675, 6.25], [6.979, 1.038, 6.543], [7.304, 10.127, 7.364], [1.802, 1.445, 12.0], [5.789, 5.8, 9.901], [7.08, 0.503, 13.243], [4.506, 4.257, 7.497], [0.11, 7.644, 7.482], [5.345, 5.358, 8.41], [7.486, 5.371, 12.78], [3.329, 9.028, 7.809], [9.567, 7.525, 5.102], [6.842, 2.643, 6.878], [8.736, 3.965, 10.937], [10.12, 9.38, 14.559], [3.782, 9.119, 11.823], [10.097, 8.54, 16.033], [5.781, 4.228, 10.547], [4.721, 9.782, 14.333], [7.318, 6.181, 10.169], [1.468, 4.156, 11.219], [0.578, 8.108, 12.486], [0.693, 0.319, 12.403], [10.338, 3.604, 24.918], [1.505, 6.398, 17.536], [8.573, 8.13, 19.053], [10.336, 10.294, 23.392], [5.086, 9.176, 23.105], [6.731, 7.849, 20.877], [4.997, 6.76, 20.899], [5.085, 6.454, 22.906], [5.087, 3.924, 23.096], [6.834, 3.605, 24.915], [3.394, 2.586, 21.088], [8.586, 9.179, 23.099], [5.062, 1.31, 20.748], [6.836, 5.043, 23.386], [10.338, 6.41, 24.857], [10.334, 1.161, 24.869], [5.044, 5.538, 19.235], [1.585, 9.174, 23.1], [1.885, 5.461, 19.392], [3.457, 5.285, 21.324], [1.585, 7.702, 24.489], [3.374, 0.144, 21.286], [3.408, 3.996, 19.742], [8.587, 3.929, 23.103], [6.862, 2.546, 20.993], [0.182, 4.918, 17.554], [10.243, 5.357, 21.018], [6.888, 9.425, 19.559], [5.094, 1.203, 22.908], [8.586, 6.456, 22.903], [3.333, 8.85, 24.92], [1.365, 0.179, 19.21], [3.425, 6.314, 16.94], [8.626, 3.087, 19.206], [6.845, 4.049, 19.644], [1.586, 2.455, 24.494], [8.59, 6.782, 20.736], [5.085, 7.703, 24.492], [10.314, 7.938, 20.937], [8.523, 0.179, 19.264], [10.338, 5.041, 23.386], [3.336, 6.407, 24.861], [1.59, 6.451, 22.903], [10.334, 8.851, 24.916], [3.336, 10.288, 23.391], [10.326, 9.442, 19.343], [6.835, 6.411, 24.86], [6.836, 8.852, 24.918], [8.587, 1.209, 22.908], [1.656, 1.342, 20.755], [1.588, 3.922, 23.099], [6.08, 8.008, 18.088], [3.337, 3.602, 24.916], [3.337, 5.04, 23.386], [8.585, 7.706, 24.488], [5.088, 2.457, 24.49], [3.338, 1.16, 24.861], [8.677, 1.528, 20.794], [1.582, 1.202, 22.911], [6.61, 5.769, 16.718], [10.42, 2.579, 20.927], [6.836, 10.294, 23.393], [10.479, 4.05, 19.424], [10.286, 0.072, 21.236], [1.183, 7.842, 18.845], [8.586, 2.456, 24.495], [5.407, 0.159, 19.116], [8.182, 5.663, 19.049], [6.84, 1.162, 24.868], [1.726, 2.95, 19.199], [6.818, 0.024, 21.292], [1.604, 6.927, 20.777], [9.27, 4.834, 15.006], [5.132, 6.432, 17.551], [7.036, 8.062, 13.698], [3.228, 9.906, 17.193], [5.114, 2.98, 19.187], [6.85, 5.281, 21.254], [0.796, 7.427, 15.934], [10.242, 9.587, 17.224], [3.304, 6.645, 13.937], [7.761, 6.983, 17.649], [7.367, 0.412, 16.153], [3.381, 7.82, 20.669], [8.686, 7.714, 16.166], [5.661, 3.088, 13.456]]}, "structure_after_r2SCAN": {"cell_angstrom": [10.5, 10.5, 30.0], "elements": "O O O O O O Si Si O Si Si O Si Si O O O Si O O O O O Si O Si O O O O O O Si O O Si Si Si O Si O O O O Si O O O Si O O Si Si Si O Si O O O Si O Si O O O Si O O O Si O O O Hf O Hf O O Hf O O O O O Hf Hf O O O O O O Hf O Hf O O O O Hf O O O O O O Hf Hf Hf Hf O O Hf O O O Hf Hf O O O Hf O O O Hf Hf Hf O Hf O O O Hf Hf O O Hf O O O O O Hf Cs Ga Cs Cs O O O O Cs Ga Cs O O Cs", "tags": "01001011010111000000111110000110010111011001010100001110001000111111111121122112221212221211211211112221111212112222212221212222212112111211211111111111111111", "positions_angstrom": [[6.141, 8.973, 7.376], [0.62, 3.867, 9.774], [9.391, 1.949, 9.136], [10.166, 5.298, 6.33], [0.946, 7.642, 9.875], [6.963, 2.756, 8.488], [9.527, 3.538, 9.567], [0.916, 9.396, 13.234], [1.742, 6.793, 5.558], [4.883, 8.913, 10.533], [8.683, 5.002, 6.936], [8.759, 0.074, 11.148], [6.236, 2.746, 9.988], [3.729, 10.077, 13.159], [5.403, 3.307, 6.53], [3.148, 7.397, 7.734], [1.824, 9.548, 8.059], [3.17, 6.574, 6.33], [3.683, 3.306, 8.508], [4.172, 9.455, 9.125], [6.206, 9.75, 11.035], [7.096, 1.924, 11.049], [9.457, 6.61, 11.398], [3.442, 2.6, 9.917], [5.074, 7.218, 10.391], [0.199, 6.823, 6.08], [8.494, 9.266, 6.652], [4.538, 7.1, 5.602], [6.724, 8.22, 5.08], [2.268, 1.517, 10.287], [1.148, 2.868, 12.218], [7.877, 6.436, 6.714], [0.592, 8.653, 8.646], [3.068, 3.88, 10.881], [10.077, 9.801, 9.129], [9.035, 0.406, 9.605], [0.495, 6.978, 11.274], [7.257, 0.409, 11.735], [7.638, 0.006, 8.89], [8.205, 5.546, 11.355], [3.221, 1.117, 12.701], [3.407, 5.007, 6.582], [8.854, 4.558, 8.509], [1.311, 5.595, 11.67], [5.357, 8.448, 6.019], [4.854, 1.879, 10.129], [4.016, 9.436, 6.361], [2.379, 9.48, 13.899], [8.147, 7.855, 5.87], [7.968, 3.675, 6.25], [6.979, 1.038, 6.543], [7.304, 10.127, 7.364], [1.839, 1.394, 11.882], [5.848, 5.817, 9.882], [7.296, 0.555, 13.283], [4.506, 4.257, 7.497], [0.11, 7.644, 7.482], [5.345, 5.358, 8.41], [7.408, 5.477, 12.699], [3.329, 9.028, 7.809], [9.567, 7.525, 5.102], [6.842, 2.643, 6.878], [8.834, 4.051, 10.948], [10.306, 9.264, 14.394], [3.82, 9.155, 11.756], [10.532, 8.363, 15.807], [5.825, 4.256, 10.542], [4.906, 9.967, 14.15], [7.393, 6.188, 10.066], [1.472, 4.077, 11.137], [0.901, 8.009, 12.419], [0.8, 0.207, 12.248], [10.927, 3.499, 24.561], [2.045, 6.234, 17.164], [9.148, 7.988, 18.764], [10.925, 10.189, 23.036], [5.676, 9.071, 22.749], [7.301, 7.732, 20.54], [5.579, 6.646, 20.548], [5.675, 6.349, 22.549], [5.676, 3.82, 22.739], [7.424, 3.5, 24.559], [3.977, 2.483, 20.756], [9.175, 9.074, 22.743], [5.648, 1.196, 20.388], [7.425, 4.938, 23.03], [10.928, 6.305, 24.501], [10.923, 1.056, 24.513], [5.596, 5.389, 18.909], [2.175, 9.07, 22.744], [2.445, 5.309, 19.005], [3.998, 5.194, 20.962], [2.175, 7.597, 24.133], [3.969, 0.036, 20.908], [3.977, 3.862, 19.4], [9.176, 3.824, 22.747], [7.452, 2.44, 20.638], [0.753, 4.731, 17.15], [10.842, 5.23, 20.671], [7.472, 9.301, 19.215], [5.683, 1.098, 22.552], [9.176, 6.352, 22.547], [3.922, 8.745, 24.563], [1.945, 0.034, 18.868], [3.975, 6.152, 16.561], [9.196, 2.925, 18.806], [7.424, 3.921, 19.29], [2.176, 2.35, 24.138], [9.193, 6.663, 20.43], [5.675, 7.598, 24.136], [10.927, 7.811, 20.633], [9.113, 0.047, 18.918], [10.928, 4.936, 23.03], [3.926, 6.303, 24.505], [2.18, 6.347, 22.547], [10.924, 8.747, 24.56], [3.925, 10.184, 23.035], [10.914, 9.294, 19.048], [7.425, 6.306, 24.504], [7.426, 8.748, 24.562], [9.177, 1.104, 22.552], [2.24, 1.224, 20.4], [2.177, 3.817, 22.743], [6.634, 7.809, 17.766], [3.927, 3.497, 24.56], [3.926, 4.935, 23.03], [9.175, 7.602, 24.132], [5.677, 2.352, 24.134], [3.928, 1.055, 24.504], [9.253, 1.407, 20.441], [2.172, 1.097, 22.555], [7.172, 5.471, 16.527], [10.988, 2.469, 20.56], [7.426, 10.19, 23.037], [11.051, 3.92, 19.068], [10.866, -0.038, 20.889], [1.713, 7.665, 18.483], [9.176, 2.351, 24.138], [6.022, 0.048, 18.756], [8.826, 5.496, 18.757], [7.43, 1.057, 24.512], [2.303, 2.805, 18.851], [7.413, -0.088, 20.929], [2.208, 6.772, 20.42], [9.594, 4.808, 14.681], [5.67, 6.24, 17.224], [7.196, 8.199, 13.944], [3.87, 9.658, 17.002], [5.685, 2.847, 18.84], [7.428, 5.163, 20.894], [1.27, 7.313, 15.609], [10.734, 9.448, 16.948], [3.62, 6.606, 13.549], [8.296, 6.77, 17.425], [8.736, 1.02, 16.126], [3.967, 7.697, 20.25], [9.188, 7.466, 15.959], [5.819, 2.987, 13.73]]}, "run_times": ["melt and quench of 2 cells with the learned potential PET-MAD, 64 runs (158 atoms): 3,193 to 6,081 s each on 4 vCPUs (AMD EPYC).", "r²SCAN relaxation, 125 runs (158 atoms): 126 to 1,366 s each on 16 vCPUs (AMD EPYC, Intel Xeon).", "HSE06 single point, 4 runs (158 atoms): 643 to 978 s each on 16 vCPUs (AMD EPYC, Intel Xeon)."]}